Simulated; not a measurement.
{"formula": "Ni2IrGa", "space_group": "F-43m", "property": "magnetic ground state among collinear orders", "method": {"name": "r²SCAN", "program": "dft", "known_error": "On metals of V to Ni other than oxides and halides in our tests, it told rightly whether a magnet has a net moment or is an antiferromagnet in 82 of 96, made strong magnets' net moments 14% too large on average, and gave moments to 13 of 22 that have no magnetic order. Its competing phases and elements may have used any of our builds. Put on one zero, their energies agreed within 0.13 meV per atom in nine of ten, but about one magnetic run in fifty ended in another state."}, "notes": ["The moments are spins alone, and a site's is that within a sphere whose radius is about 0.4 of its atom's shortest bond.", "A label such as Ni1 counts that element's sites, in the structure's order.", "The values with spin–orbit coupling rest on a further run, with no atom moved and the spins started along c. All the others leave it out.", "Moments that are too large can reverse the polarisation's sign, as they do in iron.", "In our tests r²SCAN made most magnetic metals' net moments too large, a few by over half. A weak moment can be several times too large, and even a large one may not be real."], "caution": "Some of these results are doubtful; see the notes after them.", "structure": {"cell": {"a": 5.821}, "sites": [["Ni", "4a", 0, 0, 0], ["Ni", "4c", 0.25, 0.25, 0.25], ["Ir", "4b", 0.5, 0.5, 0.5], ["Ga", "4d", 0.75, 0.75, 0.75]], "relaxed_in": "r²SCAN", "starting_structure": "a calculated one from the Open Quantum Materials Database"}, "values": {"magnetic_order": "ferromagnetic", "kind_of_order_is_decided_in_this_method": true, "net_moment_μB_per_formula_unit": 1.2, "magnetisation_T": 0.28, "site_moments_μB": {"Ni1": 0.24, "Ni2": 0.78, "Ir": 0.25}, "spin_polarisation_at_fermi_level_percent": -78, "with_spin_orbit": {"sizes_of_spin_moments_μB": {"Ni": {"from": 0.25, "to": 0.75}, "Ir": 0.24}, "net_spin_moment_μB_per_formula_unit": 1.16}, "without_it_on_the_same_k_points": {"sizes_of_spin_moments_μB": {"Ni": {"from": 0.24, "to": 0.78}, "Ir": 0.25}, "net_spin_moment_μB_per_formula_unit": 1.2}, "list_of_orders": [{"order": "parallel spins", "energy_meV_per_magnetic_atom": 0}, {"order": "spins opposed in half of the Ni2–Ni2 pairs at 4.12 Å (0.8 μB on only half of the Ni and 0.1 μB on Ir)", "energy_meV_per_magnetic_atom": 42}, {"order": "spins opposed in 2/3 of the Ni2–Ni2 pairs at 4.12 Å (0.7 μB on only half of the Ni and no moment on Ir)", "energy_meV_per_magnetic_atom": 44}, {"order": "no moments", "energy_meV_per_magnetic_atom": 91}]}, "ground_state": {"method": "r²SCAN", "program": "dft", "energy_above_hull_meV_per_atom": 67}, "notes_on_the_results": {"notes": ["By their coarse meshes of k-points, the list's energies can be several meV off.", "The polarisation is averaged over about 0.1 eV, and is negative since it favours the minority spin.", "Another structure of this formula, one from Alexandria in space group P4/mmm, lies 45 meV per atom below the crystal.", "This is the lowest state found from 11 collinear starts. The list's distances and energies, per magnetic atom, are from rougher runs with fewer k-points, on the structure relaxed from parallel spins. With the full k-points, and relaxed only where that promised a gain, the best other state lies 38 meV per magnetic atom higher. The atoms that count as magnetic here are half of the Ni."]}}